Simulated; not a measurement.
{"formula": "MgTa2O6", "space_group": "Pbcn", "property": "spin–orbit splittings at the band edges", "method": {"name": "r²SCAN with spin–orbit coupling", "program": "dft", "known_error": "In our tests on 11 semiconductors with no atom heavier than tellurium, r²SCAN's split-off energies were typically 5% under the measured ones (in Carrier and Wei, arXiv:cond-mat/0403409), while its gaps are usually too narrow, and its spin splittings have had only one test against measurement (Sakano et al., arXiv:1205.3005)."}, "notes": ["The bands, and so the gap, were made self-consistent with spin–orbit coupling, with no atom moved.", "The crystal has an inversion, which with time reversal keeps every level twofold, so no band's spins are split.", "Coordinates of k are in the reciprocal axes of the conventional cell.", "The remaining notes are on the crystal's structure and ground state.", "In a wide-gap oxide of Ti, V, Nb, Ta, Mo or W, the gap in r²SCAN is typically 0 to 15% below the measured edge of absorption, by our tests."], "values": {"r²SCAN_gap_without_the_coupling_eV": 4.68, "r²SCAN_gap_with_the_coupling_eV": 4.65, "valence_top_at": "Γ", "conduction_bottom_at": "near k = (0, 0, 0.44)", "valence_spin_splitting_meV": 0, "valence_spin_splitting_coefficient_α_eV_Å": 0, "conduction_spin_splitting_meV": 0, "conduction_spin_splitting_coefficient_α_eV_Å": 0}, "measured": ["Measured on MgTa2O6 (P42/mnm): band gap 4.28 eV (absorption edge in optical transmission).", "Measured on MgTa2O6 (P42/mnm): optical gap 4.28 eV (at an unstated temperature, from the absorption edge in transmission, on a single crystal)."], "structure": {"cell": {"a": 14.19, "b": 5.713, "c": 5.038}, "sites": [["Mg", "4c", 0, 0.1606, 0.25], ["Ta", "8d", 0.1598, 0.3215, 0.7424], ["O", "8d", 0.0793, 0.1155, 0.5902], ["O", "8d", 0.0962, 0.3952, 0.0712], ["O", "8d", 0.2442, 0.3745, 0.4176]], "relaxed_in": "r²SCAN", "starting_structure": "a guess, made by putting other elements into another crystal's structure, and relaxing or resizing it with learned potentials"}, "ground_state": {"method": "r²SCAN", "program": "dft", "energy_above_hull_meV_per_atom": 0, "magnetic_order": "none"}, "notes_on_the_results": {"notes": ["Without the coupling, neither edge is a threefold level that lies clear of the other bands, so no split-off energy is given."]}, "run_times": {"this_property": ["r²SCAN+SOC single point with band energies (36 atoms, 24 k-points, with a search for the band edges over many further k-points): 30 s on 16 vCPUs (AMD EPYC)."]}}